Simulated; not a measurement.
{"series": "Core levels after adsorption of compounds of W on bare Rh(111)", "what_changes": "the ligands", "about": "These values are gathered from the members' own records, and the series may have further members that aren't given here. A pair of members is compared in the methods that have both. The methods disagree on it if two put it in opposite orders, each by more than any stated margin, and it's otherwise too close to tell if one is within that margin. Signs are counted likewise. A percentage is null where the mean size is within the margin. Agreement between methods doesn't show that they're right.", "quantities": [{"quantity": "W 4f7/2 binding energy from the Fermi level, in eV", "methods_and_checks": ["Plane-wave PAW DFT in VASP 6.6.1, as the difference of total energies with and without a core hole, corrected on a surface for the hole's periodic images. Each functional takes the same structure, which r²SCAN+rVV10 in our DFT code relaxed, mostly from a learned potential's proposal. Each element's binding energies are tied to one measured line, so the functionals' agreement on their size shows little, and it's their changes between members that test them. The runs have a frozen core, and on our test molecules r²SCAN's 2p shifts of Al, Si, P and S were on average 6 to 7% larger than all-electron PySCF's, by up to 0.6 eV, and some metals' were off by as large a share or more. A small shift whose initial- and final-state parts nearly cancel can be off by a larger one. A member with unlike atoms of an element gives the sort that its note names. Unless the quantity names an element, that atom can be of another element from one member to the next, as the one that binds comes first. Outside metals each face has its own zero, its vacuum level, so a change of binding energy between faces includes that of their potentials, and spectra wouldn't show it as it stands. Members can differ in their site and coverage, and their own records have the known errors."], "members": [{"member": "WOCl4", "note": "4f7/2 of W in WOCl4, bonded to O and 4 Cl, and to 2 Rh of the surface; its own record has a doubt; its sort is unchecked against measurements", "r²SCAN": 33.08, "RPBE": 32.94, "PBEsol": 32.9}, {"member": "WF6", "note": "4f7/2 of W in WF6, bonded to 6 F, and to Rh of the surface; its sort is unchecked against measurements", "r²SCAN": 34.34, "RPBE": 34.14, "PBEsol": 34.07}, {"member": "WCl6", "note": "4f7/2 of W in WCl6, bonded to 6 Cl, and to Rh of the surface; its sort is unchecked against measurements", "r²SCAN": 32.47, "RPBE": 32.44, "PBEsol": 32.43}], "agreement": {"margin": 0.1, "all methods": {"on_each_member's_sign": {"agree": 3, "disagree": 0}, "on_each_pair's_order": {"agree": 3, "disagree": 0}}, "RPBE against r²SCAN": {"on_each_member's_sign": {"agree": 3, "disagree": 0}, "on_each_pair's_order": {"agree": 3, "disagree": 0}, "mean_difference": -0.123, "mean_absolute_difference_as_percent_of_the_mean_size": 0.4, "mean_absolute_difference_in_changes_between_members_as_percent_of_their_mean_size": 9.1}, "PBEsol against r²SCAN": {"on_each_member's_sign": {"agree": 3, "disagree": 0}, "on_each_pair's_order": {"agree": 3, "disagree": 0}, "mean_difference": -0.163, "mean_absolute_difference_as_percent_of_the_mean_size": 0.5, "mean_absolute_difference_in_changes_between_members_as_percent_of_their_mean_size": 12.3}}}, {"quantity": "shift of the named atom's line from the free molecule's, in eV", "methods_and_checks": ["Plane-wave PAW DFT in VASP 6.6.1, as the difference of total energies with and without a core hole, corrected on a surface for the hole's periodic images. Each functional takes the same structure, which r²SCAN+rVV10 in our DFT code relaxed, mostly from a learned potential's proposal. Each element's binding energies are tied to one measured line, so the functionals' agreement on their size shows little, and it's their changes between members that test them. The runs have a frozen core, and on our test molecules r²SCAN's 2p shifts of Al, Si, P and S were on average 6 to 7% larger than all-electron PySCF's, by up to 0.6 eV, and some metals' were off by as large a share or more. A small shift whose initial- and final-state parts nearly cancel can be off by a larger one. A member with unlike atoms of an element gives the sort that its note names. Unless the quantity names an element, that atom can be of another element from one member to the next, as the one that binds comes first. Outside metals each face has its own zero, its vacuum level, so a change of binding energy between faces includes that of their potentials, and spectra wouldn't show it as it stands. Members can differ in their site and coverage, and their own records have the known errors."], "members": [{"member": "WOCl4", "note": "4f7/2 of W in WOCl4, bonded to O and 4 Cl, and to 2 Rh of the surface; counted from free WOCl4's W bonded to O and 4 Cl; its own record has a doubt; its sort is unchecked against measurements", "r²SCAN": -4.67, "RPBE": -4.51, "PBEsol": -4.22}, {"member": "WF6", "note": "4f7/2 of W in WF6, bonded to 6 F, and to Rh of the surface; counted from free WF6's W bonded to 6 F; its sort is unchecked against measurements", "r²SCAN": -6.39, "RPBE": -6.07, "PBEsol": -5.82}, {"member": "WCl6", "note": "4f7/2 of W in WCl6, bonded to 6 Cl, and to Rh of the surface; counted from free WCl6's W bonded to 6 Cl; its sort is unchecked against measurements", "r²SCAN": -5.57, "RPBE": -5.24, "PBEsol": -4.91}], "agreement": {"margin": 0.1, "all methods": {"on_each_member's_sign": {"agree": 3, "disagree": 0}, "on_each_pair's_order": {"agree": 3, "disagree": 0}}, "RPBE against r²SCAN": {"on_each_member's_sign": {"agree": 3, "disagree": 0}, "on_each_pair's_order": {"agree": 3, "disagree": 0}, "mean_difference": 0.27, "mean_absolute_difference_as_percent_of_the_mean_size": 4.9, "mean_absolute_difference_in_changes_between_members_as_percent_of_their_mean_size": 9.9}, "PBEsol against r²SCAN": {"on_each_member's_sign": {"agree": 3, "disagree": 0}, "on_each_pair's_order": {"agree": 3, "disagree": 0}, "mean_difference": 0.56, "mean_absolute_difference_as_percent_of_the_mean_size": 10.1, "mean_absolute_difference_in_changes_between_members_as_percent_of_their_mean_size": 12.2}}}, {"quantity": "Cl 2p3/2 binding energy from the Fermi level, in eV", "methods_and_checks": ["Plane-wave PAW DFT in VASP 6.6.1, as the difference of total energies with and without a core hole, corrected on a surface for the hole's periodic images. Each functional takes the same structure, which r²SCAN+rVV10 in our DFT code relaxed, mostly from a learned potential's proposal. Each element's binding energies are tied to one measured line, so the functionals' agreement on their size shows little, and it's their changes between members that test them. The runs have a frozen core, and on our test molecules r²SCAN's 2p shifts of Al, Si, P and S were on average 6 to 7% larger than all-electron PySCF's, by up to 0.6 eV, and some metals' were off by as large a share or more. A small shift whose initial- and final-state parts nearly cancel can be off by a larger one. A member with unlike atoms of an element gives the sort that its note names. Unless the quantity names an element, that atom can be of another element from one member to the next, as the one that binds comes first. Outside metals each face has its own zero, its vacuum level, so a change of binding energy between faces includes that of their potentials, and spectra wouldn't show it as it stands. Members can differ in their site and coverage, and their own records have the known errors."], "members": [{"member": "WOCl4", "note": "2p3/2 of Cl in WOCl4, bonded to W, and to 2 Rh of the surface; the mean of 1 at 198.36 and 1 at 198.74 in r²SCAN; its own record has a doubt; its sort is unchecked against measurements", "r²SCAN": 198.55, "RPBE": 198.62, "PBEsol": 198.67}, {"member": "WCl6", "note": "2p3/2 of Cl in WCl6, bonded to W, and to 2 Rh of the surface; its sort is unchecked against measurements", "r²SCAN": 199.01, "RPBE": 199.11, "PBEsol": 199.16}], "agreement": {"margin": 0.1, "all methods": {"on_each_member's_sign": {"agree": 2, "disagree": 0}, "on_each_pair's_order": {"agree": 1, "disagree": 0}}, "RPBE against r²SCAN": {"on_each_member's_sign": {"agree": 2, "disagree": 0}, "on_each_pair's_order": {"agree": 1, "disagree": 0}, "mean_difference": 0.085, "mean_absolute_difference_as_percent_of_the_mean_size": 0.0, "mean_absolute_difference_in_changes_between_members_as_percent_of_their_mean_size": 6.5}, "PBEsol against r²SCAN": {"on_each_member's_sign": {"agree": 2, "disagree": 0}, "on_each_pair's_order": {"agree": 1, "disagree": 0}, "mean_difference": 0.135, "mean_absolute_difference_as_percent_of_the_mean_size": 0.1, "mean_absolute_difference_in_changes_between_members_as_percent_of_their_mean_size": 6.5}}}, {"quantity": "shift from the substrate's own line, of a surface atom that the species has changed, in eV", "methods_and_checks": ["Plane-wave PAW DFT in VASP 6.6.1, as the difference of total energies with and without a core hole, corrected on a surface for the hole's periodic images. Each functional takes the same structure, which r²SCAN+rVV10 in our DFT code relaxed, mostly from a learned potential's proposal. Each element's binding energies are tied to one measured line, so the functionals' agreement on their size shows little, and it's their changes between members that test them. The runs have a frozen core, and on our test molecules r²SCAN's 2p shifts of Al, Si, P and S were on average 6 to 7% larger than all-electron PySCF's, by up to 0.6 eV, and some metals' were off by as large a share or more. A small shift whose initial- and final-state parts nearly cancel can be off by a larger one. A member with unlike atoms of an element gives the sort that its note names. Unless the quantity names an element, that atom can be of another element from one member to the next, as the one that binds comes first. Outside metals each face has its own zero, its vacuum level, so a change of binding energy between faces includes that of their potentials, and spectra wouldn't show it as it stands. Members can differ in their site and coverage, and their own records have the known errors."], "members": [{"member": "WOCl4", "note": "3d5/2 of surface Rh bonded to 9 Rh, and to O of the species; its own record has a doubt; its sort is unchecked against measurements", "r²SCAN": -0.15, "RPBE": -0.17, "PBEsol": -0.17}, {"member": "WF6", "note": "3d5/2 of surface Rh bonded to 9 Rh, and to F of the species; its sort is unchecked against measurements", "r²SCAN": -0.24, "RPBE": -0.27, "PBEsol": -0.25}, {"member": "WCl6", "note": "3d5/2 of surface Rh bonded to 9 Rh, and to Cl of the species; its sort is unchecked against measurements", "r²SCAN": -0.26, "RPBE": -0.25, "PBEsol": -0.26}], "agreement": {"margin": 0.1, "all methods": {"on_each_member's_sign": {"agree": 3, "disagree": 0}, "on_each_pair's_order": {"agree": 0, "disagree": 0, "too_close_to_tell": 3}}, "RPBE against r²SCAN": {"on_each_member's_sign": {"agree": 3, "disagree": 0}, "on_each_pair's_order": {"agree": 0, "disagree": 0, "too_close_to_tell": 3}, "mean_difference": -0.0133, "mean_absolute_difference_as_percent_of_the_mean_size": 9.2, "mean_absolute_difference_in_changes_between_members_as_percent_of_their_mean_size": null}, "PBEsol against r²SCAN": {"on_each_member's_sign": {"agree": 3, "disagree": 0}, "on_each_pair's_order": {"agree": 0, "disagree": 0, "too_close_to_tell": 3}, "mean_difference": -0.01, "mean_absolute_difference_as_percent_of_the_mean_size": 4.6, "mean_absolute_difference_in_changes_between_members_as_percent_of_their_mean_size": null}}}]}